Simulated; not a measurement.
{"property": "adsorption energy", "adsorbate": "SiH2(NHtBu)2", "adsorbate_name": "bis(tert-butylamino)silane", "adsorbate_formula": "C8H22N2Si", "surface": "bare NiSi(010), in the setting Pnma, whose b is the shortest axis", "series": ["Adsorption of the disubstituted silanes, SiH2X2, on bare NiSi(010), in the setting Pnma, whose b is the shortest axis, changing the group X", "Adsorption of SiH2(NHtBu)2 on bare silicides and aluminides, changing the compound"], "definition": "The energy of the slab with one adsorbate, less those of the relaxed clean slab and the free adsorbate, so that a negative one means binding. It has no zero-point, thermal or spin–orbit term.", "method": "Plane-wave PAW DFT, with a dipole correction and Gaussian smearing of 0.2 eV, extrapolated to none. r²SCAN+rVV10 relaxed the slabs at a cutoff of 570 eV with a shifted 2×2 mesh. rev-vdW-DF2 and vdW-DF2 each relaxed the lowest structure and its references again, with no search of its own (so a looser form may be lower in it) and with the slab scaled to its own lattice, at 510 eV (570 for vdW-DF2). The free adsorbate is in a box, at Γ with 0.01 eV of smearing, relaxed from a conformer that the learned potential OrbMol chose. The DFT code's cutoffs are the middle of a smooth edge, and its single points have its search for lower electronic states. The slab's runs have no spin.", "slab": "The slab was cut from the bulk crystal, with 5 atomic layers. The lowest 2 are held at the bulk's places. Its pattern was then repeated in a wider cell. Its cell has 80 Ni and 80 Si, and one adsorbate on one side, which is 0.44 per nm².", "search": "The learned potential PET-MAD with D3 and another learned potential proposed poses from 240 starts and 48 further moves. DFT took a few steps in 10 trials, and went on to relax 4. The search was for the whole molecule, and didn't look for its reactions, whose products may lie much lower. Starts were put in contact, so a barrier may lie between the gas and a structure here.", "known_errors": "This sort of face wasn't checked against measurements. On others r²SCAN+rVV10 mostly bound small adsorbates too strongly, with mean errors of 23% for atoms, radicals and CO on bare metals, 31% for other molecules there and 41% on bare conducting compounds. Against the RPA on its own structures, on Cu, Ru, Mo and TiN, r²SCAN+rVV10 bound molecules more strongly by 0.42 eV on average (44%, in 38 cases), and atoms and radicals by 0.45 eV (12%, in 17). rev-vdW-DF2 did so by 21% and 13%. In 70 random cases, two searches that were at least as thorough as this one differed by over 0.05 eV in five (by up to 1.2 eV, or about 50%), and in a sixth only one of them found a minimum with the molecule whole. So a lower structure is missed in a few per cent or more. In 25 cases, 1.3 to 2 times the area moved the energy by 0.02 eV on average (1%), and 0.19 at most. On ten metallic faces two more held layers moved CO's and O's energies by 0.06 eV on average (2%), and by 0.13 at most.", "notes": ["This five-layer slab takes a (1×2) distortion of up to 0.5 Å, which is calculated and not a measured one, and an adsorbate can change it.", "The energies here count from a higher, metastable form."], "adsorption_energy_eV": {"r²SCAN+rVV10": -2.4, "rev-vdW-DF2": -2.09, "vdW-DF2": -0.48}, "agreement": "The 3 functionals agree on the sign. They span 1.92 eV, or 80% of r²SCAN+rVV10's value.", "log10_of_the_desorption_rate_per_s": {"about": "Only an estimate, which takes the binding energy for the barrier. Its prefactor of 1e16 per second is assumed, and could be off by two or three powers of ten. Each 0.1 eV of error in the energy is about another, and r²SCAN+rVV10 mostly binds too strongly, so the true rate is probably higher, and may lie outside the range. A reaction may come first.", "150 °C": {"r²SCAN+rVV10": -13, "range_over_the_functionals": [-13, 10]}, "300 °C": {"r²SCAN+rVV10": -5, "range_over_the_functionals": [-5, 12]}}, "in_r²SCAN+rVV10": {"geometry": {"about": "A bond here is a distance within 0.4 Å of the sum of two covalent radii, or 0.3 Å with H.", "binding": "Its Si is bonded to 2 Ni of the surface; 2 of its H are each bonded to 1 Ni of the surface; 1 of its N is bonded to 1 Si of the surface.", "bonds_to_the_surface": {"adsorbate Si (which had bonds to 2 H and 2 N) to surface Ni": {"ang": [2.24, 2.32], "bond_index_ICOBI": [0.28, 0.26]}, "adsorbate H (which had bonds to 1 Si) to surface Ni": {"ang": [1.56, 1.62], "bond_index_ICOBI": [0.2, 0.15]}, "adsorbate N (which had bonds to 1 C, 1 H and 1 Si) to surface Si": {"ang": [1.96], "bond_index_ICOBI": [0.6]}}, "height_of_its_lowest_N_over_the_outermost_Ni_and_Si_ang": 1.87, "its_most_changed_bonds_free_and_adsorbed_ang": {"Si–H": [[1.489, 1.684], [1.484, 1.609]], "Si–N": [[1.72, 1.888], [1.712, 1.7]], "C–N": [[1.469, 1.532], [1.468, 1.486]]}, "angles_free_and_adsorbed_deg": {"at its bonded N": [[111.5, 114.8, 129.7], [105.5, 107.9, 120.4]]}, "largest_move_in_the_slab_but_for_H_ang": {"Ni": 0.28}, "shortest_distance_to_its_periodic_images_ang": 6.6}, "parts_of_the_energy_eV": {"straining_the_slab": 0.39, "straining_the_adsorbate": 1.78, "joining_the_two_in_those_shapes": -4.57}, "rVV10's_term_within_the_whole_eV": -0.81, "bader_charges_e": {"net_on_the_adsorbate's_atoms": -0.14, "at_its_closest_bonds_before_and_after": {"adsorbate Si (which had bonds to 2 H and 2 N)": [3.03, 2.6], "adsorbate H (which had bonds to 1 Si)": [-0.72, -0.52], "surface Ni": [-0.28, -0.25], "adsorbate N (which had bonds to 1 C, 1 H and 1 Si)": [-1.55, -1.62]}}, "dipole_of_the_free_adsorbate_debye": 1.26, "work_function_clean_and_covered_eV": [4.8, 3.93], "d_band_centre_of_the_clean_site_from_the_fermi_level_eV": {"Ni": -1.95}, "other_relaxed_structures": [{"binding": "Its Si is bonded to 2 Ni of the surface; 2 of its H are each bonded to 1 Ni of the surface; 1 of its N is bonded to 1 Si of the surface.", "closest_bonds": ["adsorbate Si (which had bonds to 2 H and 2 N) to surface Ni, 2.22 Å", "adsorbate Si (which had bonds to 2 H and 2 N) to surface Ni, 2.31 Å"], "energy_from_the_same_zero_eV": -2.29}, {"binding": "Its Si is bonded to 1 Ni of the surface; 1 of its H is bonded to 1 Ni of the surface; 1 of its N is bonded to 1 Si of the surface; 1 of its H is bonded to 1 Si of the surface.", "closest_bonds": ["adsorbate Si (which had bonds to 2 H and 2 N) to surface Ni, 2.23 Å", "adsorbate H (which had bonds to 1 Si) to surface Ni, 1.56 Å"], "energy_from_the_same_zero_eV": -2.19}, {"binding": "It is split into C8H21N2Si (bonded to the surface's Ni and Si) and H (bonded to the surface's Si). Within the adsorbate 1 Si–H bond opened. Within the slab 4 Ni–Si bonds opened.", "energy_from_the_same_zero_eV": -2.23}], "structure": {"about": "In Å, from the slab's nearest atom, with z along the outward normal.", "cell_ang": [[15.057, 0.0, 0.0], [-1.294, 15.001, 0.0], [0.0, 0.0, 31.0]], "adsorbate": ["Si 0.07 -1.36 1.78", "H -0.37 -2.88 1.45", "H 0.30 0.28 1.51", "C -3.00 -1.73 3.75", "C -1.54 -1.99 4.13", "C -1.23 -3.47 3.94", "C -1.31 -1.59 5.59", "N -0.65 -1.13 3.30", "H -3.68 -2.31 4.37", "H -3.25 -0.67 3.86", "H -3.17 -2.00 2.70", "H -0.16 -3.68 4.08", "H -1.78 -4.04 4.69", "H -1.54 -3.83 2.96", "H -1.99 -2.14 6.24", "H -1.49 -0.52 5.73", "H -0.29 -1.81 5.90", "H -0.77 -0.16 3.55", "C 4.26 -1.63 2.55", "C 2.82 -1.35 2.92", "C 2.64 0.13 3.24", "C 2.43 -2.23 4.10", "N 1.92 -1.73 1.73", "H 4.40 -2.66 2.19", "H 4.61 -0.94 1.77", "H 4.90 -1.49 3.42", "H 2.86 0.75 2.37", "H 1.64 0.36 3.60", "H 3.35 0.40 4.03", "H 2.54 -3.29 3.85", "H 1.40 -2.04 4.41", "H 3.09 -2.01 4.94", "H 2.05 -2.74 1.61"], "nearest_atoms_of_the_slab": ["Ni 0.00 0.00 0.00", "Ni -1.01 -2.45 0.03", "Si 2.33 -1.00 -0.04", "Si 6.11 -0.95 -0.23", "Si -1.14 -4.71 -0.18", "Si 2.60 -4.71 -0.01", "Ni 2.41 1.24 -0.15", "Ni 4.81 -4.42 -0.10", "Si -1.29 2.20 -0.15", "Si -2.29 -0.42 -0.19", "Ni 2.88 -2.79 -1.50", "Si -4.70 -1.64 -0.15", "Ni 4.18 -0.53 -1.46", "Si 0.62 -1.95 -1.54", "Ni 0.75 -4.26 -1.49", "Ni -3.30 -3.89 -0.24", "Si 1.00 1.18 -1.81", "Si 1.28 3.32 -0.17", "Ni 7.07 -3.06 -0.24", "Si 5.15 -2.76 -1.56", "Si -2.37 -2.52 -1.79", "Ni -1.21 0.91 -2.02"]}}, "as_the_other_functionals_relaxed_it": {"rev-vdW-DF2": {"lattice_longer_by_percent": 0.9, "bond_from_its_Si_to_Ni_ang": 2.26}, "vdW-DF2": {"lattice_longer_by_percent": 4.0, "bond_from_its_Si_to_Ni_ang": 2.32, "clean_slab's_largest_move_from_r²SCAN+rVV10's_scaled_one_ang": 0.5}}, "orbital_levels_from_the_vacuum_eV": {"about": "An empty level within 1.2 eV of the vacuum is left out.", "r²SCAN+rVV10": {"free_adsorbate": {"highest_filled": -5.37}}}, "runs_below": "They are those on the slab with its adsorbate, and any that ran out of memory. The references' had like inputs, and are left out with their warnings. The first steps were stopped after six on purpose, which the DFT code can call a failure.", "run_times": ["relaxations with a learned potential, and not DFT (193 atoms): 52 s on one shared H100.", "search for poses with the learned potential PET-MAD-S 1.6.0 and D3 (193 atoms): 3,393 s on 16 vCPUs (AMD EPYC).", "r²SCAN+rVV10 first steps from several poses in the DFT code, 3 runs (193 atoms): 900 to 5,217 s each on 16 vCPUs (AMD EPYC, Intel Xeon).", "r²SCAN+rVV10 relaxation, 4 runs (193 atoms): 785 to 4,138 s each on 16 vCPUs (AMD EPYC, Intel Xeon).", "r²SCAN+rVV10 single point, 4 runs (193 atoms): 520 to 1,794 s each on 16 vCPUs (AMD EPYC, Intel Xeon).", "rev-vdW-DF2 relaxation (193 atoms): 967 s on 16 vCPUs (AMD EPYC).", "rev-vdW-DF2 single point (193 atoms): 105 s on 16 vCPUs (Intel Xeon).", "vdW-DF2 relaxation (193 atoms): 2,331 s on 16 vCPUs (Intel Xeon).", "vdW-DF2 single point (193 atoms): 195 s on 16 vCPUs (AMD EPYC)."]}